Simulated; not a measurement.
{"formula": "Mn3InC", "space_group": "Pm-3m", "property": "thermal expansion", "method": {"name": "the quasi-harmonic approximation to first order (Grüneisen's relation), by finite displacements in r²SCAN", "program": "The DFT code for the forces and stresses, with our own scripts for the phonons and their sums", "known_error": "In our test of r²SCAN on 24 metals, mostly elements, the mean coefficient near 300 K was typically 10% from the measured one, and nine in ten were within 27%."}, "notes": ["The phonons are frozen waves at 6 special wavevectors, in supercells of up to 30 atoms, with the crystal pulled and pushed by up to 0.8%.", "The modes and the stiffness are kept as at 0 K, so above 300 K a real crystal's coefficient usually rises further than these do.", "The full quasi-harmonic approximation, which lets the crystal soften as it swells and here, as a simplification, takes each frequency as a straight line in the strain, is no surer than the first order.", "The listed modes are at the volume of 0 K, and their Grüneisen parameters are for pressure from all sides. A single mode's is less sure than a group's, above all at a low frequency.", "Left out are defects, melting and other changes of phase, and any anharmonicity beyond the modes' shift with strain.", "The spins are held in their order of 0 K at every temperature, so the change of volume as that order is lost, as in Invar, is left out too, as is their heat capacity.", "In our test of r²SCAN on magnetic metals, the mean coefficient was 1% too high for Fe, 18% too high for Co, 19% too low for Ni (against values from memory), and 2.4 times the measured one for Cr, which is near its Néel point.", "A mean coefficient is over the directions, and at one temperature unless a range is named. The bulk moduli are Reuss's bound. Those at 0 and 300 K are the static lattice's at those temperatures' volumes, so they have only the softening that comes from swelling. The modes are grouped by frequency, and their Grüneisen parameters are weighted by heat capacity. Those, the thermal pressures and any compliances are at the volume of 0 K with zero-point motion, and the mean coefficient is the thermal pressure over three times the modulus there.", "Wavevectors q are in the reciprocal axes of the conventional cell.", "The remaining notes are on the crystal's structure and ground state.", "r²SCAN can give a metal moments that are too large, or that the real one lacks, and can choose the wrong order.", "r²SCAN's large moments on Mn made several metals' volumes over 5% too large in our tests."], "caution": "The crystal's structure or ground state is in some doubt; see the notes after the results.", "structure": {"cell": {"a": 4.085}, "sites": [["Mn", "3c", 0, 0.5, 0.5], ["In", "1a", 0, 0, 0], ["C", "1b", 0.5, 0.5, 0.5]], "relaxed_in": "r²SCAN", "starting_structure": "a calculated one from the Materials Project"}, "values": {"mean_linear_expansion_at_300_K_1e-6_per_K": 10.3, "mean_linear_expansion_by_temperature_1e-6_per_K": {"100 K": 5.9, "200 K": 9.0, "300 K": 10.3, "400 K": 10.9, "500 K": 11.2, "700 K": 11.5, "1000 K": 11.6, "1300 K": 11.6}, "mean_linear_expansion_from_300_to_1000_K_1e-6_per_K": 11.3, "fully_quasi_harmonic_expansion_at_300_K_1e-6_per_K": 10.7, "electrons_part_of_expansion_1e-6_per_K": -0.1, "mean_gruneisen_parameter_at_300_K": 1.28, "mean_frequency_by_third_of_the_modes_cm-1": {"lowest": 115, "middle": 187, "highest": 439}, "gruneisen_parameter_by_third_of_the_modes": {"lowest": 1.2, "middle": 1.4, "highest": 1.4}, "part_of_mean_expansion_by_third_of_the_modes_1e-6_per_K": {"lowest": 3.4, "middle": 3.9, "highest": 3.0}, "thermal_pressure_at_300_K_MPa_per_K": 3.4, "zero_point_swelling_percent_of_volume": 0.65, "volume_at_300_K_Å3_per_atom": 13.8, "density_at_300_K_g_per_cm3": 7.02, "static_bulk_modulus_GPa": 113, "bulk_modulus_at_0_K_GPa": 110, "bulk_modulus_at_300_K_GPa": 108, "heat_capacity_at_constant_pressure_at_300_K_J_per_K_mol_atoms": 22.2, "specific_heat_at_300_K_J_per_g_K": 0.381, "electrons_part_of_heat_capacity_J_per_K_mol_atoms": 0.3, "calculated_wavevectors": [{"at": "q = (1/6, 0, 0)", "percent_of_zone": 7.4, "modes_as_cm-1_and_gruneisen_parameter": [[41, 1.1], [41, 1.1], [70, 1.6], [149, 1.4], [149, 1.4], [165, 1.6], [174, 1.31], [182, 1.54], [182, 1.54], [225, 1.07], [225, 1.07], [237, 1.16], [555, 1.54], [555, 1.54], [631, 1.26]]}, {"at": "q = (1/3, 1/6, 0)", "percent_of_zone": 29.6, "modes_as_cm-1_and_gruneisen_parameter": [[81, 0.9], [83, 1.2], [117, 1.6], [138, 1.3], [154, 1.4], [159, 1.3], [177, 1.51], [181, 1.39], [193, 1.44], [212, 1.05], [217, 1.26], [255, 1.4], [540, 1.34], [553, 1.52], [619, 1.28]]}, {"at": "q = (1/3, 1/3, 1/6)", "percent_of_zone": 29.6, "modes_as_cm-1_and_gruneisen_parameter": [[98, 1.1], [99, 0.9], [124, 1.6], [139, 1.2], [150, 1.4], [154, 1.2], [185, 1.42], [192, 1.71], [197, 1.23], [213, 1.36], [226, 1.63], [272, 1.36], [529, 1.44], [534, 1.42], [612, 1.29]]}, {"at": "X", "percent_of_zone": 3.7, "modes_as_cm-1_and_gruneisen_parameter": [[106, 1.5], [106, 1.5], [126, 1.9], [129, 1.0], [129, 1.0], [153, 1.4], [165, 1.1], [186, 1.21], [186, 1.21], [189, 0.94], [189, 0.94], [277, 1.65], [542, 1.55], [542, 1.55], [645, 1.12]]}, {"at": "q = (1/2, 1/3, 0)", "percent_of_zone": 14.8, "modes_as_cm-1_and_gruneisen_parameter": [[95, 0.6], [105, 1.0], [118, 1.7], [126, 0.9], [143, 0.9], [173, 0.79], [176, 1.33], [179, 1.55], [182, 1.52], [207, 1.32], [217, 1.6], [300, 1.54], [526, 1.35], [543, 1.53], [639, 1.15]]}, {"at": "q = (1/2, 1/3, 1/3)", "percent_of_zone": 14.8, "modes_as_cm-1_and_gruneisen_parameter": [[99, 0.7], [100, 0.8], [104, 0.7], [136, 0.9], [141, 1.0], [142, 1.0], [202, 1.69], [212, 1.6], [214, 1.5], [219, 1.43], [221, 1.68], [317, 1.48], [516, 1.48], [525, 1.43], [634, 1.2]]}]}, "ground_state": {"method": "r²SCAN", "program": "dft", "energy_above_hull_meV_per_atom": 0, "magnetic_order": "antiferromagnetic", "kind_of_order_is_decided_in_this_method": false}, "notes_on_the_results": {"notes": ["As a check, a set that samples the zone more coarsely (2 special wavevectors, in supercells of up to 20 atoms) gives a mean coefficient of 9.9 × 10⁻⁶/K and a mean Grüneisen parameter of 1.23, both at 300 K. Both sets were chosen by the learned potential PET-OMat, which gives 23.5 × 10⁻⁶/K for the mean coefficient at 300 K, on a structure that the potential relaxed and DFT didn't.", "In the coarser set of wavevectors, the Grüneisen parameters of the groups of modes differ by up to 0.08, and their mean frequencies by up to 2%.", "No mode at these wavevectors has a negative Grüneisen parameter.", "In DFT the crystal has no imaginary mode at the wavevectors that were calculated for these numbers, near the volume that zero-point motion gives it. The electrons are smeared by 0.25 eV, which can hide an instability that comes from states near the Fermi level. The crystal is stable throughout the zone in the learned potential PET-OMat, on a structure that the potential relaxed and DFT didn't.", "A separate calculation of its harmonic spectrum, by frozen waves, found no imaginary mode at its own wavevectors.", "The remaining notes are on the crystal's structure and ground state.", "The magnetic order is undecided, since the lowest states are too close to rank with confidence.", "In its magnetic order, a distortion strains the crystal by up to 1.9% and shifts atoms by up to 0.02 Å, which is averaged out in the structure that is given."]}, "run_times": {"this_property": ["The learned potential PET-OMat, relaxation, and quasi-harmonic phonons in supercells (5-atom unit cell): 24 s on 4 vCPUs (Intel Xeon).", "r²SCAN single point, 12 runs (10 atoms, 648 k-points, spin-polarised): 52 to 79 s each on 4 vCPUs (Intel Xeon), summing to 14 min.", "r²SCAN single point, 96 runs (spin-polarised): from 11 s (10 atoms, 648 k-points) to 3.3 min (30 atoms, 80 k-points) on 16 vCPUs, summing to 2.2 h.", "Together these used 36 vCPU-hours."]}}